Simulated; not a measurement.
{"film": "amorphous WO₃", "guest": "Sc", "charge": "+3", "method": "Plane-wave PAW DFT in our DFT code, at Γ, in fixed periodic cells with one added atom of the guest. Many starts were proposed by a learned potential, and r²SCAN found every structure here, with a cutoff of 330 eV, coarse grids and a held total spin. Energies are single points at those structures, with a free spin and the program's search for lower electronic states, in r²SCAN, r²SCAN+rVV10 and PBEsol at 570 eV, and in HSE06 and DD-PBE0 at 510 eV. (The cutoffs are smooth, and the program's warnings quote their upper ends, 10% higher.) Another method may prefer another site, spin or path than r²SCAN's. DD-PBE0 is PBE0 with 1/ε∞ of exact exchange, here 0.29. A full shell with a wide gap was tested for a magnetic state only in r²SCAN. There is no spin–orbit coupling, and no thermal or zero-point term. A cell's highest filled and lowest empty Kohn–Sham levels are given where they lie at the guest, shifted for its images, which can put them outside the gap.", "cells": "The film is modelled by 6 periodic cells, with no surface, which were chosen from 7 for a low energy and a wide gap. First the learned potential PET-MAD-S 1.6 quenched them from the melt at a median rate of about 70 K/ps, with springs to keep hot anions from pairing. r²SCAN, in an earlier build of our DFT code, then aged each by keeping whichever of over 100 local disturbances lowered it, and r²SCAN+rVV10 relaxed it to zero stress. The cells that are wide enough to use are open ones, with large voids and many terminal O. This record uses 2 of them.", "check_against_measurements": "This film and charge haven't been checked. In the method's main check, which it missed, singly charged ions' barriers in SiO₂ and As₂Se₃ were about a quarter too low. Six looser comparisons were from 56% too low to 31% too high, and four disputed or doubtful measurements were missed by factors of 2 to 9.", "known_errors": "Cells' barriers scatter by a median 21% of their mean. A missed chain leaves a barrier too high, and a missed site too low. Searched twice as hard from another seed, 11 barriers under 2.8 eV moved by a mean of 7% (37% at worst). Higher ones are usually too high: 11 moved by a mean of 12% (39% at worst), mostly downwards. The RPA, at r²SCAN's structures, differed from 113 full shells' barriers by a mean of 4%, and VASP's r²SCAN from 14 barriers by 1%. In cells four times as large, 9 barriers at charge +1 moved by a mean of 1.4%, and 3 other saddles weren't found again. Real films have rarer and deeper traps, and other defects, than a few small cells do.", "film_alone": {"atoms_in_a_cell": {"O": 81, "W": 27}, "density_g_per_cm3": 5.0, "gap_at_Γ_eV": {"r²SCAN": 2.71, "r²SCAN+rVV10": 2.71, "PBEsol": 2.35, "HSE06": 3.7, "DD-PBE0": 4.81}}, "definitions": "A cell's barrier is the highest top on the lowest chain of hops found that takes the guest from its lowest site to a site at least 10 Å away, and counts from the lowest site. The search, in r²SCAN, pulled the guest from the low sites in many directions, ran elastic bands between some of them, converged the saddles that mattered, and relaxed to both sides of each. The other methods were run only at the first site and r²SCAN's one or two highest tops, so they can miss their own highest. It's that atom's own barrier, with no field and no other defect. The charge is the whole cell's, and the barrier has no correction for its images. The film's strain energy is that of its atoms as they stand, with the guest taken away, over the untouched film. Its lasting change compares the last site with the first, each emptied and relaxed. Two of the film's atoms count as bonded up to 0.33 Å over their covalent radii's sum, unless both are Si, Ge, B or P and they share two or more N, O or C neighbours. A bond is listed as broken or made only if their distance also changes by over 0.5 Å, and a metal's contacts with metals, Si or Ge aren't listed.", "this_charge's_mean_energy_over_the_stablest_at_mid-gap_eV": {"r²SCAN": 0.0, "HSE06": 0.0}, "methods_spread_percent_of_r²SCAN's": 12, "methods_agree_on_the_cells'_order": true, "by_cell": {"cell 1": {"search": "11 paths that a learned potential proposed, 787 pulls and 22 bands met 314 sites and 87 converged saddles, in 41,556 force calls, of which the last 7,352 gained little or nothing. It had gone on from a lower site that was found after it first ended.", "r²SCAN": {"lowest_site": {"film's_bonds_changed": {"broken": {"W–O": 20}, "made": {"W–O": 16}}, "neighbours_Å": "O 1.99, O 2.00, O 2.00, O 2.04, O 2.17", "guest's_Bader_charge_e": 2.19, "cell's_moment_μB": 0, "film's_strain_energy_eV": 3.35, "atoms_within_3.6_Å_of_the_guest_xyz": "O 1.89 -0.16 -0.61; O -0.84 1.59 0.88; O -1.42 -1.28 -0.60; O 0.43 -0.74 1.86; O -0.33 0.73 -2.02; O 0.81 -3.15 -0.87; O -2.34 -1.96 1.84"}, "highest_top": {"distance_from_the_lowest_site_Å": 4.9, "film's_bonds_changed_since_then": {"broken": {"W–O": 2}, "made": {"W–O": 3}}, "neighbours_Å": "O 1.99, O 2.00, O 2.03, O 2.05, O 2.96", "guest's_Bader_charge_e": 2.16, "cell's_moment_μB": 0, "film's_strain_energy_eV": 4.79, "atoms_within_3.6_Å_of_the_guest_xyz": "O 1.16 -0.60 -1.50; O -1.80 -0.85 0.27; O 1.42 -0.93 1.10; O 0.37 2.01 0.00; O -0.96 1.57 -2.31; W -0.22 2.84 -1.47; O 0.44 0.03 3.39; W 1.83 -2.67 1.13"}, "hops": [{"top_eV": 2.03, "neighbours_at_the_top_Å": "O 1.96, O 2.00, O 2.03, O 2.08, O 2.50, O 2.74", "next_site_eV": 1.65, "neighbours_there_Å": "O 2.04, O 2.06, O 2.12, O 2.13, O 2.21, O 2.25", "guest_moves_Å": 3.4, "film's_largest_move_Å": 2.6, "lesser_sites_passed": 3}, {"top_eV": 2.19, "next_site_eV": 1.82, "neighbours_there_Å": "O 2.05, O 2.08, O 2.08, O 2.12, O 2.23, O 2.25", "guest_moves_Å": 1.1, "film's_largest_move_Å": 2.1, "lesser_sites_passed": 1}, {"neighbours_at_the_top_Å": "O 1.99, O 2.00, O 2.03, O 2.05, O 2.96", "next_site_eV": 1.15, "guest_moves_Å": 3.2, "film's_largest_move_Å": 2.5, "lesser_sites_passed": 9}, {"top_eV": 2.0, "neighbours_at_the_top_Å": "O 2.00, O 2.07, O 2.10, O 2.12, O 2.41, O 2.92", "next_site_eV": 1.53, "neighbours_there_Å": "O 1.92, O 1.99, O 2.18, O 2.20, O 2.32", "guest_moves_Å": 1.7, "film's_largest_move_Å": 2.8, "lesser_sites_passed": 2}, {"top_eV": 1.99, "neighbours_at_the_top_Å": "O 1.94, O 2.04, O 2.12, O 2.27, O 2.33, O 2.34", "next_site_eV": 0.69, "neighbours_there_Å": "O 1.98, O 2.02, O 2.11, O 2.12, O 2.17", "guest_moves_Å": 1.3, "film's_largest_move_Å": 3.1}, {"top_eV": 1.62, "neighbours_at_the_top_Å": "O 1.97, O 2.09, O 2.09, O 2.14, O 2.17, O 2.79, O 2.86", "next_site_eV": 1.36, "neighbours_there_Å": "O 2.01, O 2.09, O 2.13, O 2.17, O 2.19, O 2.20", "guest_moves_Å": 1.8, "film's_largest_move_Å": 1.2, "lesser_sites_passed": 1}], "film's_bonds_changed_at_the_end": {"broken": {"W–O": 7}, "made": {"W–O": 8}}, "lasting_change_in_the_film_eV": 1.16}}, "cell 2": {"search": "11 paths that a learned potential proposed, 364 pulls and 13 bands met 323 sites and 69 converged saddles, in 28,077 force calls, of which the last 4,031 gained little or nothing. It had gone on from a lower site that was found after it first ended.", "r²SCAN": {"lowest_site": {"film's_bonds_changed": {"broken": {"W–O": 11}, "made": {"W–O": 7}}, "neighbours_Å": "O 2.05, O 2.07, O 2.08, O 2.12, O 2.27", "guest's_Bader_charge_e": 2.22, "cell's_moment_μB": 0, "film's_strain_energy_eV": 3.05, "atoms_within_3.6_Å_of_the_guest_xyz": "O -0.27 2.02 -0.26; O -1.59 0.45 1.24; O 0.98 -1.12 1.46; O -1.06 -1.64 -0.81; O 1.94 0.52 -1.05; O 2.79 1.85 1.00"}, "highest_top": {"distance_from_the_lowest_site_Å": 7.8, "film's_bonds_changed_since_then": {"broken": {"W–O": 1}, "made": {"W–O": 2}}, "neighbours_Å": "O 1.95, O 2.06, O 2.12, O 2.13, O 2.17, O 2.63", "guest's_Bader_charge_e": 2.11, "cell's_moment_μB": 0, "film's_strain_energy_eV": 3.94, "atoms_within_3.6_Å_of_the_guest_xyz": "O -0.28 -1.16 -1.54; O -1.16 1.70 -0.13; O 1.24 1.40 -1.00; O 1.36 -0.30 1.60; O -0.95 -1.42 1.35; O -1.03 0.85 2.26; W 0.04 -0.75 2.66; O -0.82 1.11 -2.71; W -0.22 2.61 -1.72; W -1.48 -0.71 -2.81; W -2.23 2.08 1.51"}, "hops": [{"top_eV": 1.13, "neighbours_at_the_top_Å": "O 1.91, O 1.94, O 2.02, O 2.89", "next_site_eV": 0.14, "neighbours_there_Å": "O 1.94, O 1.99, O 2.00, O 2.07", "guest_moves_Å": 2.4, "film's_largest_move_Å": 1.5, "lesser_sites_passed": 1}, {"top_eV": 2.04, "neighbours_at_the_top_Å": "O 2.02, O 2.02, O 2.17, O 2.24, O 2.25, O 2.87", "next_site_eV": 1.18, "neighbours_there_Å": "O 1.98, O 2.04, O 2.12, O 2.14, O 2.27", "guest_moves_Å": 2.5, "film's_largest_move_Å": 1.6, "lesser_sites_passed": 3}, {"top_eV": 1.95, "top_is": "the highest point of a pull or a band, as no saddle converged", "neighbours_at_the_top_Å": "O 2.07, O 2.07, O 2.11, O 2.20, O 2.34, O 2.57", "next_site_eV": 1.13, "neighbours_there_Å": "O 2.10, O 2.15, O 2.16, O 2.19, O 2.20, O 2.23", "guest_moves_Å": 0.7, "film's_largest_move_Å": 1.3}, {"top_eV": 2.32, "neighbours_at_the_top_Å": "O 1.94, O 2.03, O 2.06, O 2.17, O 2.29, O 2.82", "next_site_eV": 1.82, "guest_moves_Å": 2.4, "film's_largest_move_Å": 2.7, "lesser_sites_passed": 3}, {"neighbours_at_the_top_Å": "O 1.95, O 2.06, O 2.12, O 2.13, O 2.17, O 2.63", "next_site_eV": 1.81, "neighbours_there_Å": "O 1.98, O 1.99, O 2.08, O 2.09, O 2.18, O 2.86", "guest_moves_Å": 1.1, "film's_largest_move_Å": 1.6, "lesser_sites_passed": 2}, {"top_eV": 2.26, "neighbours_at_the_top_Å": "O 1.95, O 1.97, O 2.05, O 2.06, O 2.77, O 2.90", "next_site_eV": 0.55, "neighbours_there_Å": "O 1.92, O 1.99, O 2.05, O 2.07", "guest_moves_Å": 3.1, "film's_largest_move_Å": 2.1, "lesser_sites_passed": 1}], "film's_bonds_changed_at_the_end": {"broken": {"W–O": 2}, "made": {"W–O": 3}}, "lasting_change_in_the_film_eV": -0.62}}}, "doubts": ["Some of these results are doubtful; see the notes after them."], "notes_on_the_results": {"doubts": ["In cell 1 the guest leaves the film damaged, so a lower way probably exists, which may be a collective one."]}, "run_times": ["further relaxations at one charge, in r²SCAN at the searches' cutoff, in our DFT code, 2 runs (109 atoms): 148 to 173 s each on one H100.", "a stretch of the search for hops, in r²SCAN at the searches' cutoff, in our DFT code, 9 runs (109 atoms): 380 to 1,600 s each on one H100.", "searches for saddles and their ends with a learned potential, and not DFT, 8 runs (109 atoms): 345 to 861 s each on one shared H100.", "saddles from proposed paths, in r²SCAN at the searches' cutoff, in our DFT code, 4 runs (109 atoms): 113 to 261 s each on one H100.", "relaxations of the film with the guest taken out, in r²SCAN at the searches' cutoff, in our DFT code, 4 runs (108 atoms): 539 to 1,281 s each on 4 vCPUs (AMD EPYC 9755).", "single points in r²SCAN, with the search for lower states, in our DFT code, 10 runs (108 to 109 atoms): 120 to 1,135 s each on 8 vCPUs (AMD EPYC 9755).", "single points in r²SCAN, then r²SCAN+rVV10, then PBEsol, with the search for lower states, in our DFT code, 6 runs (109 atoms): 266 to 330 s each on 8 vCPUs (AMD EPYC 9755).", "single points in HSE06, then DD-PBE0, with the search for lower states, in our DFT code, 4 runs (109 atoms): 22 to 35 s each on one H100.", "single points in HSE06, then DD-PBE0, with the search for lower states, in our DFT code, 2 runs (109 atoms): 378 to 380 s each on 16 vCPUs (AMD EPYC).", "bands that could complete a lower chain, in r²SCAN at the searches' cutoff, in our DFT code (109 atoms): 33 s on one H100."]}